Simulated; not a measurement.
{"property": "binding of a point defect to a dislocation", "host": "AlP", "host_structure": "zinc-blende", "dislocation": "30° Shockley partial", "burgers_vector": "1/6⟨112⟩, 2.24 Å long", "line": "⟨110⟩", "glide_plane": "{111}", "core": "Al core", "form": "glide set, with its core atoms paired along the line", "defect": "B in place of Al", "series": ["Substitutes for Al, and its vacancy, at the 30° Shockley partial (Al core) in AlP, by defect", "B in place of Al at the dislocations of AlP, by dislocation"], "definition": "The defect's energy in the perfect crystal less that at its best place found at the core, each over the same cell without it, so that a positive value means attraction. The defect is defined by the atoms added and removed, and may take any shape. The main value has the Fermi level 55% of the way up each method's own gap, which is about as near to the middle as the clean cores stay neutral in HSE06, and on each side the charge that HSE06 makes stable there, among those found. The cores' own bands keep their filling.", "cell": "A periodic cell of 576 atoms, 15.5 Å long along the line, has two straight dislocations of opposite sign, joined by a ribbon of intrinsic stacking fault. Each lies 19 Å from the nearest other, and the cell was strained to cancel its mean stress, except along the line. The two cores are chemically unlike, and can carry opposite charges, which shifts each one's electrostatic potential. One dislocation takes the defect.", "method": "Plane-wave PAW DFT in our DFT code, at 0 K, with no vibrations or spin–orbit coupling. Every run has a cutoff of 330 eV (the middle of its fade, and below the program's default for many elements) and Gaussian smearing of 0.01 eV. r²SCAN relaxed the structures, at its own lattice. The values in HSE06 and a dielectric-dependent r²SCAN hybrid (13.6% exact exchange, which is 1/ε∞ in r²SCAN) are single points on those. Each supercell's energy follows our DFT code's search for lower electronic states, magnetic ones included. The reference is a perfect supercell of 576 atoms with the same length along the line. Forces are under 0.02 eV/Å, at the k-point (¼, ¼, ¼). Charged cells have Kumagai and Oba's correction, with r²SCAN's static permittivity (a mean of 9.5), and the two cells are aligned by the potential at the atoms farthest from the cores. A charge counts only where our own test finds its carriers bound to the defect, and not spread through the cell or along a core. A carrier that only a hybrid's own relaxation would trap is missed.", "search": "At the core the learned potential PET-MAD made 62 relaxations, from unlike sites and from random leaps. At each charge of the main search another learned potential relaxed 42 starts. DFT relaxed 22 structures: the lowest of those and some sites picked for their strain or bonding, and at other charges its own lowest and some with a bond opened. The perfect crystal was searched likewise, with 5 in DFT.", "known_errors": "This kind of calculation missed its small check against measurements. In Si, r²SCAN binds neutral O 44% and neutral B 90% more strongly than measured, and neutral Au 53% more weakly, though measurements average over sites. A weaker check of sites, mostly against images of nitride alloys, passed with 9 of 10: in eight cases in GaN, AlN and diamond (four from one experiment) r²SCAN puts the solute on the observed side of the core, as its size alone would, and in GaN it picks the dislocation that gathers more Al, but not the one that gathers more Mg. Binding energies in other hosts, and the charge levels, are unchecked. In 15 repeats, a cell with 1.8 times the atoms changed r²SCAN's binding by 0.025 eV (3%) on average, and by up to 0.08 eV (20%) for a charged dopant in GaAs. In 5, a longer line changed it by 0.016 eV (1%) on average. In 29 random cases, two searches from different seeds, one twice as wide and neither with exchanges of atoms, gave main values within 0.05 eV in 25. For a vacancy and an interstitial in SiC they differed by 0.6 and 0.7 eV (19 and 66%). In 6 cases the energy at some charge differed by over 0.1 eV, so the other charges and the levels are less sure. On 67 bindings in 14 semiconductors, r²SCAN in VASP differed by 0.024 eV (2%) on average, and at most by 0.18 eV (43%), for Cu in InP. That leaves out five in which VASP ended in another spin state, and those in which it gave no value. In 58 tests of r²SCAN, PBEsol and RPBE on small cells, these settings gave forces within 0.5% of those at 600 eV with the default cores.", "doubts": ["Some of these results are doubtful; see the notes after them."], "charge": {"at_the_core": 0, "in_the_perfect_crystal": 0}, "binding_energy_eV": {"r²SCAN": 0.8, "HSE06": 0.76, "dielectric-dependent r²SCAN hybrid": 0.81}, "agreement": "All find attraction. They span 0.05 eV, or 6% of their mean size.", "by_charge": {"+3": {"r²SCAN at the core": "3 P at 1.94–1.96 Å, 1.0 μB, but not stable while the clean core is neutral, so the core itself may hold these carriers", "r²SCAN in the perfect crystal": "not calculated"}, "+2": {"r²SCAN at the core": "3 P + 1 Al at 2.01–2.28 Å, 0.0 μB, but not stable while the clean core is neutral, so the core itself may hold these carriers", "r²SCAN in the perfect crystal": "leaves holes in a band"}, "+1": {"r²SCAN at the core": "3 P + 1 Al at 2.01–2.28 Å, 1.0 μB, but not stable while the clean core is neutral, so the core itself may hold these carriers", "r²SCAN in the perfect crystal": "not calculated"}, "0": {"r²SCAN at the core": "3 P + 1 Al at 2.01–2.27 Å, 0.0 μB", "r²SCAN in the perfect crystal": "4 P at 2.08 Å, 0.0 μB", "binding_eV": {"r²SCAN": 0.8, "HSE06": 0.76}}, "−2": {"r²SCAN at the core": "changes the other dislocation's bonds, probably by passing carriers to it", "r²SCAN in the perfect crystal": "leaves electrons in a band"}}, "charge_levels": {"about": "Transitions between the charges that count, in eV above the perfect crystal's valence edge, so with no shallow, hydrogen-like ones. HSE06 has only the charges that r²SCAN makes stable, or nearly so, in or near its gap, at the core or in the crystal. The core's are given only within the window in which the clean core stays neutral, as judged by the clean array's bands and by opening a bond to trap two carriers. Here it's narrowed by a deeper trap, which separate runs found by relaxing a guest's charged form without the guest.", "r²SCAN": {"crystal's_gap": 1.92, "in_the_perfect_crystal": "none found", "window": [1.04, 1.85], "at_the_core": "none found", "binding_eV_with_the_Fermi_level_at_the_window's_ends": [0.8, 0.8]}, "HSE06": {"crystal's_gap": 2.28, "in_the_perfect_crystal": "none found", "window": [1.26, 2.28], "at_the_core": "none found", "binding_eV_with_the_Fermi_level_at_the_window's_ends": [0.76, 0.76]}}, "by_place": {"about": "r²SCAN's binding at each unlike place that it relaxed, with the charge 0 there and in the perfect crystal.", "columns": ["x from the core's middle (Å)", "y", "the clean site's volume (% over the crystal's)", "nearest atoms", "binding (eV)"], "rows": [[0.1, 0.6, 4.0, "3 P + 1 Al at 2.01–2.27 Å", 0.8], [0.1, 0.6, 3.0, "3 P + 1 Al at 2.02–2.27 Å", 0.76], [-1.0, 3.7, -4.9, "4 P at 2.03–2.07 Å", 0.41], [-9.5, -9.2, 0.1, "4 P at 2.07–2.09 Å", -0.01, "between the dislocations"], [1.9, -2.8, 4.5, "4 P at 2.08–2.15 Å", -0.46]]}, "structures_in_r²SCAN": {"about": "Of the main states. Atoms are given in Å from the guest, with z along the line, and at the core y normal to {111}. The crystal's nearest neighbours are 2.37 Å apart. A Löwdin charge depends on its basis, and suits only a comparison of the two places.", "clean_core": {"period_ang": 7.75, "in_7.75_ang_of_line": {"rings_of_3_4_5_or_7_atoms": {"5": 3}, "atoms_without_their_four_usual_neighbours": {"Al bonded to 1 Al and 3 P": 2}}, "shortest_and_longest_bonds_ang": {"Al–P": [2.32, 2.46], "Al–Al": [2.59, 2.59]}, "least_and_greatest_bond_angle_deg": [87, 127]}, "at_the_core": {"ang_from_the_core's_middle": 0.6, "side": "the extra half-plane's (compressed)", "clean_site's_Voronoi_volume_percent_over_the_crystal's": 4.0, "clean_site's_neighbours": {"Al": 1, "P": 3}, "electron's_potential_energy_at_the_clean_site_over_the_far_atoms'_eV": 0.92, "nearest_atoms": "3 P + 1 Al at 2.01–2.27 Å", "ang_off_its_site": 0.04, "host_atoms_that_moved_over_0.3_bonds": 0, "Lowdin_charge_e": -0.55, "moment_added_to_the_cell_muB": 0.0, "atoms": ["B 0.00 0.00 0.00", "P -1.77 -0.92 -0.29", "P 0.00 1.96 -0.53", "P 1.67 -0.93 -0.87", "Al 0.09 -0.03 2.27", "Al 3.15 -0.30 0.91", "Al -1.05 2.98 1.33", "Al -3.09 -0.28 1.60", "Al 2.19 2.86 -0.74", "Al -1.67 -3.30 0.05", "P 2.09 -1.10 2.85", "Al -2.99 -0.25 -2.25", "P 0.06 2.16 3.21", "Al -1.02 2.85 -2.48", "Al 1.69 -3.32 -1.36", "P -1.82 -1.00 3.49", "P 3.34 2.08 1.15", "Al 3.00 -0.26 -2.81", "P -3.24 2.10 1.50"]}, "in_the_perfect_crystal": {"nearest_atoms": "4 P at 2.08 Å", "ang_off_its_site": 0.0, "host_atoms_that_moved_over_0.3_bonds": 0, "Lowdin_charge_e": -0.36, "moment_added_to_the_cell_muB": 0.0, "relaxation_volume_from_the_cell's_pressure_ang3": -20.7, "atoms": ["B 0.00 0.00 0.00", "P 0.00 2.08 0.00", "P -1.96 -0.69 0.00", "P 0.98 -0.69 1.70", "P 0.98 -0.69 -1.70", "Al -1.09 3.08 1.90", "Al -1.09 3.08 -1.90", "Al -3.27 0.00 1.90", "Al -3.27 0.00 -1.90", "Al -2.17 -3.09 0.00", "Al 2.19 3.08 0.00", "Al 1.09 -3.09 1.89", "Al 1.09 -3.09 -1.89", "Al 3.28 0.01 1.89", "Al 3.28 0.01 -1.89", "Al 0.00 0.00 3.79", "Al 0.00 0.00 -3.79"]}}, "notes_on_the_results": {"doubts": ["In HSE06 the clean cell would itself take up charge at that Fermi level, so the neutral line isn't the true reference there."]}, "run_times": ["r²SCAN relaxation of the host alone in the dipole's cell, with a search for lower electronic states, in our DFT code (576 atoms): 26 s on one H100.", "a search of a defect's sites and shapes, with the learned potential PET-MAD, 2 runs (576 atoms): 196 to 231 s each on 16 vCPUs (AMD EPYC 9755, Intel Xeon 6975P-C).", "r²SCAN relaxation of the defect in the dipole's cell, with a search for lower electronic states, in our DFT code, 22 runs (576 atoms): 25 to 49 s each on one H100.", "relaxations with a learned potential, and not DFT, 8 runs (576 atoms): 2 to 8 s each on one shared H100.", "r²SCAN relaxation of the host after the guest has left, in the dipole's cell, with a search for lower electronic states, in our DFT code (576 atoms): 37 s on one H100.", "HSE06 single point of the defect in the dipole's cell, with a search for lower electronic states, in our DFT code, 4 runs (576 atoms): 45 to 46 s each on one H100.", "HSE06 single point of the host alone in the dipole's cell, with a search for lower electronic states, in our DFT code (576 atoms): 45 s on one H100.", "r²SCAN relaxation of carriers that the clean core traps, in the dipole's cell, with a search for lower electronic states, in our DFT code, 2 runs (576 atoms): 24 to 43 s each on one H100.", "HSE06 single point of carriers that the clean core traps, in the dipole's cell, with a search for lower electronic states, in our DFT code (576 atoms): 45 s on one H100.", "dielectric-dependent r²SCAN hybrid single point of the defect in the dipole's cell, with a search for lower electronic states, in our DFT code (576 atoms): 66 s on one H100.", "dielectric-dependent r²SCAN hybrid single point of the host alone in the dipole's cell, with a search for lower electronic states, in our DFT code (576 atoms): 65 s on one H100.", "r²SCAN relaxation of the host alone in the perfect supercell, with a search for lower electronic states, in our DFT code (576 atoms): 24 s on one H100.", "r²SCAN relaxation of the defect in the perfect supercell, with a search for lower electronic states, in our DFT code, 5 runs (576 atoms): 24 to 31 s each on one H100.", "HSE06 single point of the defect in the perfect supercell, with a search for lower electronic states, in our DFT code (576 atoms): 47 s on one H100.", "HSE06 single point of the host alone in the perfect supercell, with a search for lower electronic states, in our DFT code (576 atoms): 44 s on one H100.", "dielectric-dependent r²SCAN hybrid single point of the defect in the perfect supercell, with a search for lower electronic states, in our DFT code (576 atoms): 66 s on one H100.", "dielectric-dependent r²SCAN hybrid single point of the host alone in the perfect supercell, with a search for lower electronic states, in our DFT code (576 atoms): 68 s on one H100."]}